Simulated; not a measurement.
{"formula": "Ag2CuPS4", "space_group": "I-4", "property": "surface energy and band edges", "of": {"face": "(0 0 1)", "terminations": ["Ag (out of AgCu), with 2 S at 1.31 Å beneath it as cut", "Cu (out of AgCu), with 2 S at 1.31 Å beneath it as cut"]}, "method": {"name": "r²SCAN on a slab, with HSE06 for the band edges that are marked so", "program": "dft", "known_error": "In our tests on ten faces, ionisation energies were on average 0.4 eV off in HSE06 and 0.8 in r²SCAN, and up to 1.1 and 1.7 too low (MgO), and seven faces' affinities 0.3 and 0.4 eV off on average, and up to 0.9 and 1.2; the surface energy is untested."}, "notes": ["The cut shares one plane's atoms unevenly between the two sides, and a face that ends in a whole plane can have very different values.", "The cut breaks 6.3 Ag–S (2.53 Å) and 6.3 Cu–S (2.28 Å) bonds per nm², for the two new faces together.", "The slab's two sides differ, so its energy and stress are their means, and any pair of numbers is in the order of the terminations.", "The slab is bare and stoichiometric. A learned potential (PET-OMat) chose its cut and starting positions, from which r²SCAN relaxed it, with its middle held. A reconstruction may have been missed.", "The remaining notes are on the crystal's structure and ground state.", "r²SCAN puts Cu's and Ag's filled d levels too high, so such a compound's gap is typically 0.6 to 1.1 eV too narrow, and can close."], "caution": "Some of these results are doubtful; see the notes after them.", "values": {"mean_surface_energy_J_per_m2": 0.32, "ionisation_energy_eV": [5.04, 5.34], "electron_affinity_eV": [3.53, 3.83], "ionisation_energy_hse06_eV": [5.53, 5.84], "electron_affinity_hse06_eV": [3.19, 3.5], "mean_tensile_surface_stress_averaged_over_directions_N_per_m": 0.1, "outer_atoms_move_out_from_slab_middle_A": [{"Ag": -0.92}, {"Cu": -1.14}]}, "structure": {"cell": {"a": 5.645, "c": 10.004}, "sites": [["Ag", "2a", 0, 0, 0], ["Ag", "2c", 0, 0.5, 0.25], ["Cu", "2b", 0, 0, 0.5], ["P", "2d", 0, 0.5, 0.75], ["S", "8g", 0.1927, 0.27, 0.6307]], "relaxed_in": "r²SCAN", "starting_structure": "a calculated one from the Alexandria database", "slab": {"atoms": 32, "thickness_A": 20.0, "surface_cell": {"a": 5.64, "b": 5.64, "gamma": 90.0}}}, "ground_state": {"method": "r²SCAN", "program": "dft", "energy_above_hull_meV_per_atom": 7, "magnetic_order": "none"}, "notes_on_the_results": {"notes": ["Relaxing moves Cu atoms by up to 1.1 Å, so the values are of a face that has rearranged, and may no longer end as it was cut."]}, "run_times": {"this_property": ["The learned potential PET-OMat, first guess at the structure, which DFT may not use (8 atoms): 12 s on 4 vCPUs (AMD EPYC).", "The learned potential PET-OMat, screening and relaxations of candidate slabs, 3 runs (at most 128 atoms): from 75 s (1 face) to 9.0 min (14 faces) on 16 vCPUs (AMD EPYC), summing to 12 min.", "r²SCAN single point, 12 runs: from 17 s (48 atoms, 4 k-points, cell with vacuum) to 4.9 min (96 atoms, 35 k-points, cell with vacuum) on 16 vCPUs (AMD EPYC), summing to 12 min.", "r²SCAN single point, 7 runs: from 13 s (8 atoms, 80 k-points) to 42 s (24 atoms, 16 k-points, cell with vacuum) on 4 vCPUs, summing to 3.1 min.", "r²SCAN relaxation in a fixed cell, 6 runs (cell with vacuum): from 18 s (32 atoms, 9 k-points, 5 steps) to 1.9 min (80 atoms, 6 k-points, 7 steps) on 16 vCPUs (AMD EPYC), summing to 4.5 min.", "r²SCAN single point with band energies, 3 runs (cell with vacuum): from 43 s (32 atoms, 16 k-points, bands at 38 k-points) to 2.6 min (80 atoms, 8 k-points, bands at 17 k-points) on 16 vCPUs (AMD EPYC), summing to 4.6 min.", "r²SCAN single point with band energies (8 atoms, 4×4×4 k-mesh, bands at 1 k-point): 11 s on 4 vCPUs (Intel Xeon).", "HSE06 single point with band energies (8 atoms, 4×4×4 k-mesh, bands at 1 k-point): 39 s on 16 vCPUs (AMD EPYC).", "HSE06 single point, 3 runs (cell with vacuum): from 4.5 min (24 atoms, 9 k-points) to 29 min (48 atoms, 4 k-points) on 16 vCPUs (AMD EPYC), summing to 40 min.", "Together these used 20 vCPU-hours.", "These runs were for 4 cuts of its faces together."]}}